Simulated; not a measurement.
{"formula": "Nb2Rh2In", "space_group": "P4/mbm", "property": "optical response and colour of a metal", "method": {"name": "r²SCAN", "program": "dft", "known_error": "In our tests on 21 metals, its reflectance near 633 nm missed the measured one by 4 percentage points in the median, but by 19 to 28 in copper, TiN and AuAl₂, and in an earlier test by 38 in VN."}, "notes": ["The spectrum is that of independent particles, without local fields or spin–orbit coupling. The free electrons' damping isn't calculated, but taken as 0.1 eV. The transitions between bands are smeared by 0.1 eV, and their lifetimes, which would smooth peaks and dips, are left out.", "A reflectance is a flat surface's at normal incidence, and the colour is that of its mirror reflection in daylight. They and ε are means over polarisations. The film is free-standing and has that mean ε, and the sunlight is AM1.5G. The sphere is far smaller than the wavelength, and a value for a range is a mean over photon energy.", "The lowest plasmon is taken as the first energy at which ε₁ rises through zero with an ε₂ under 2, or under 5 if that zero is sharp. The strongest peak of energy loss can lie far higher. Over 8 eV ε₁ often grazes zero, so the plasmon can be many eV wide, and another zero could have counted. Its energy hasn't been tested against measurement."], "structure": {"cell": {"a": 7.603, "c": 2.964}, "sites": [["Nb", "4g", 0.1657, 0.6657, 0], ["Rh", "4h", 0.3719, 0.8719, 0.5], ["In", "2b", 0, 0, 0.5]], "relaxed_in": "r²SCAN", "starting_structure": "a calculated one from the Alexandria database"}, "values": {"unscreened_plasma_energy_of_free_electrons_eV": 3.77, "least_unscreened_plasma_energy_over_polarisations_eV": 3.65, "polarisation_of_plasmon_and_onset": "none, as they are those of the mean ε", "lowest_plasmon_eV": 13.03, "interband_onset_eV": null, "reflectance_percent": {"450 nm": 54, "550 nm": 58, "633 nm": 58, "650 nm": 58}, "permittivity_at_633_nm": {"ε1": 4.5, "ε2": 30}, "interband_ε2": {"0.5 eV": 48, "0.75 eV": 35, "1 eV": 35, "1.25 eV": 40, "1.5 eV": 36, "2 eV": 29, "3 eV": 20, "5 eV": 15}, "colour_CIELAB": {"L*": 80, "a*": -1, "b*": 3, "C*": 3}, "sunlight_absorbed_by_an_opaque_piece_percent": 41, "daylight_through_a_10_nm_film_percent": 15, "width_of_hyperbolic_range_eV": 0.0, "absorption_of_a_small_sphere_in_water_um2_per_um3": {"400 to 700 nm": 10, "700 to 1350 nm": 3.4}, "mean_interband_ε2_from_800_to_2500_nm": 38}, "ground_state": {"method": "r²SCAN", "program": "dft", "energy_above_hull_meV_per_atom": 46, "magnetic_order": "none"}, "notes_on_the_results": {"notes": ["The free electrons' plasma energy is 3.77 eV (3.6 across c and 4.0 along c). The mean ε₁ first rises through zero at 0.69 eV, but with an ε₂ of 42 that is too damped to count as a plasmon. The lowest zero that is sharp, or has little loss, is the plasmon at 13.03 eV.", "Up to 8 eV, the mean ε₂ of the transitions between bands has a local peak of 41 at 1.3 eV. It is already over 1 at 0.3 eV, the lowest energy that is looked at, so no onset is given. A clear window, in which it stays under 1 just above the plasmon, is looked for only where the plasmon lies under 5 eV.", "At 633 nm, depending on the polarisation, it reflects 56% across c and 61% along c, a contrast of 5 points.", "The absorption of a small sphere of it in water has no strong, clear peak between 0.5 and 5 eV, but rises to 33 μm² per μm³ by 5 eV. The sphere's plasmon needs ε₁ near −3.5 and a small ε₂.", "From 3.15 eV to 3.90 eV, ε₁ is negative for one polarisation and positive for another, and that is the widest of several such stretches. But to count as hyperbolic it has to be larger in size than ε₂ in both, and no such range is 0.05 eV wide. Within that stretch it comes nearest at 3.52 eV, where ε is 1.9 + 20i across c and −4.9 + 20i along c."]}, "run_times": {"this_property": ["r²SCAN single point with independent-particle optics (10 atoms, 320 k-points, 160-point k-mesh for the optics, 167 bands, k·p interpolation between the k-points): 1.7 min on 4 vCPUs (AMD EPYC)."]}}